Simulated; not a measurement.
{"formula": "C10H14B2Cl4N2O4Pt", "space_group": "P-1", "property": "Bader charges", "method": {"name": "r²SCAN+rVV10, with Bader's analysis of the density", "program": "our DFT code", "known_error": "In our tests on over 100 crystals, our DFT code's and VASP's mean charges of an element differed by 0.01 e in the median, and by about 0.3 e at most, in perchlorates, where our DFT code's match a calculation with all the electrons."}, "notes": ["Sites are numbered by element in the order of the structure's list, and are given only where an element's atoms differ by 0.05 e or more.", "A Bader charge is not an oxidation state: in a salt it's usually smaller, and in an alloy it also counts how the atoms share the space.", "Our own script averages the atoms' charges, and gives any maximum of the density on a bond between two like atoms of a non-metal or metalloid to those atoms.", "The values leave out spin–orbit coupling.", "The remaining notes are on the crystal's structure and ground state.", "In a crystal of molecules, the gap in r²SCAN+rVV10 was typically 35 to 45% narrower than by G₀W₀ in our tests.", "With spin–orbit coupling a gap in r²SCAN+rVV10 is usually too narrow, so it needn't be nearer the real one than the gap without."], "structure": {"cell": {"a": 7.152, "b": 7.74, "c": 8.105, "alpha": 69.99, "beta": 77.37, "gamma": 83.76}, "sites": [["N", "2i", 0.3674, 0.1594, 0.5936], ["H", "2i", 0.0544, 0.6103, 0.1695], ["H", "2i", 0.1641, 0.2973, 0.0417], ["H", "2i", 0.1835, 0.2451, 0.414], ["H", "2i", 0.1924, 0.7133, 0.4464], ["H", "2i", 0.2653, 0.0738, 0.6849], ["H", "2i", 0.4267, 0.4516, 0.1771], ["H", "2i", 0.4473, 0.9194, 0.2282], ["Pt", "1a", 0, 0, 0], ["B", "2i", 0.2046, 0.4832, 0.7966], ["C", "2i", 0.3249, 0.2599, 0.4336], ["C", "2i", 0.3269, 0.7193, 0.4842], ["C", "2i", 0.3613, 0.6147, 0.6539], ["C", "2i", 0.4604, 0.3731, 0.3067], ["C", "2i", 0.4645, 0.8338, 0.3614], ["O", "2i", 0.0393, 0.4745, 0.7434], ["O", "2i", 0.2531, 0.388, 0.9569], ["Cl", "2i", 0.0262, 0.0531, 0.2575], ["Cl", "2i", 0.2799, 0.8209, 0.0069]], "relaxed_in": "r²SCAN+rVV10", "starting_structure": "a measured one from the Crystallography Open Database"}, "values": {"mean_charges_e": {"N": -1.36, "H": 0.33, "Pt": 0.53, "B": 2.31, "C": 0.08, "O": -1.43, "Cl": -0.53}, "charges_of_unlike_sites_e": {"H1": 0.61, "H2": 0.61, "H3": 0.16, "H4": 0.12, "H5": 0.5, "H6": 0.14, "H7": 0.17, "C1": 0.45, "C2": 0.02, "C3": -0.55, "C4": 0.02, "C5": 0.46}, "mean_basin_volumes_Å3": {"N": 13.4, "H": 4.2, "Pt": 21.3, "B": 2.0, "C": 10.9, "O": 19.1, "Cl": 28.8}}, "ground_state": {"method": "r²SCAN+rVV10", "program": "our DFT code", "energy_above_hull_meV_per_atom": 195, "magnetic_order": "none"}, "notes_on_the_results": {"notes": ["The remaining notes are on the crystal's structure and ground state.", "Its volume ends 7% smaller than in the measured structure from which it began. The calculation leaves out thermal and zero-point expansion."]}, "run_times": {"this_property": ["Our DFT code, r²SCAN+rVV10 single point with Bader charges (37 atoms, 112 k-points): 25 s on 16 vCPUs (Intel Xeon)."]}}